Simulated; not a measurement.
{"formula": "V6Mo5Pt", "space_group": "Immm", "property": "optical response and colour of a metal", "method": {"name": "r²SCAN", "program": "dft", "known_error": "In our tests on 21 metals, its reflectance near 633 nm missed the measured one by 4 percentage points in the median, but by 19 to 28 in copper, TiN and AuAl₂, and in an earlier test by 38 in VN."}, "notes": ["The spectrum is that of independent particles, without local fields or spin–orbit coupling. The free electrons' damping isn't calculated, but taken as 0.1 eV. The transitions between bands are smeared by 0.1 eV, and their lifetimes, which would smooth peaks and dips, are left out.", "A reflectance is a flat surface's at normal incidence, and the colour is that of its mirror reflection in daylight. They and ε are means over polarisations. The film is free-standing and has that mean ε, and the sunlight is AM1.5G. The sphere is far smaller than the wavelength, and a value for a range is a mean over photon energy.", "The lowest plasmon is taken as the first energy at which ε₁ rises through zero with an ε₂ under 2, or under 5 if that zero is sharp. The strongest peak of energy loss can lie far higher. Over 8 eV ε₁ often grazes zero, so the plasmon can be many eV wide, and another zero could have counted. Its energy hasn't been tested against measurement."], "structure": {"cell": {"a": 4.317, "b": 6.096, "c": 12.977}, "sites": [["V", "4g", 0, 0.2405, 0], ["V", "8l", 0, 0.2541, 0.3307], ["Mo", "2b", 0, 0.5, 0.5], ["Mo", "4i", 0, 0, 0.1676], ["Mo", "4j", 0.5, 0, 0.3373], ["Pt", "2c", 0.5, 0.5, 0]], "relaxed_in": "r²SCAN", "starting_structure": "a calculated one from the Alexandria database"}, "values": {"unscreened_plasma_energy_of_free_electrons_eV": 4.6, "least_unscreened_plasma_energy_over_polarisations_eV": 4.42, "polarisation_of_plasmon_and_onset": "none, as they are those of the mean ε", "lowest_plasmon_eV": 11.26, "interband_onset_eV": null, "reflectance_percent": {"450 nm": 58, "550 nm": 59, "633 nm": 64, "650 nm": 64}, "permittivity_at_633_nm": {"ε1": -5.8, "ε2": 30}, "interband_ε2": {"0.5 eV": 135, "0.75 eV": 80, "1 eV": 68, "1.25 eV": 52, "1.5 eV": 39, "2 eV": 29, "3 eV": 25, "5 eV": 12}, "plasmonic_quality_−ε1/ε2_at_633_nm": 0.19, "colour_CIELAB": {"L*": 82, "a*": 2, "b*": 2, "C*": 3}, "sunlight_absorbed_by_an_opaque_piece_percent": 33, "daylight_through_a_10_nm_film_percent": 15, "width_of_hyperbolic_range_eV": 0.0, "absorption_of_a_small_sphere_in_water_um2_per_um3": {"400 to 700 nm": 9.7, "700 to 1350 nm": 3.1}, "mean_interband_ε2_from_800_to_2500_nm": 69}, "ground_state": {"method": "r²SCAN", "program": "dft", "energy_above_hull_meV_per_atom": 4, "magnetic_order": "none"}, "notes_on_the_results": {"notes": ["The free electrons' plasma energy is 4.60 eV (4.5 along a, 4.9 along b and 4.4 along c). The mean ε₁ first rises through zero at 2.46 eV, but with an ε₂ of 26 that is too damped to count as a plasmon. The lowest zero that is sharp, or has little loss, is the plasmon at 11.26 eV.", "The mean ε₂ of the transitions between bands is already over 1 at 0.3 eV, the lowest energy that is looked at, so no onset is given. A clear window, in which it stays under 1 just above the plasmon, is looked for only where the plasmon lies under 5 eV.", "At 633 nm, depending on the polarisation, it reflects 62% along a, 65% along b and 64% along c, a contrast of 3 points.", "The absorption of a small sphere of it in water has no strong, clear peak between 0.5 and 5 eV, but rises to 33 μm² per μm³ by 5 eV. The sphere's plasmon needs ε₁ near −3.5 and a small ε₂.", "From 2.38 eV to 2.79 eV, ε₁ is negative for one polarisation and positive for another, and that is the widest of several such stretches. But to count as hyperbolic it has to be larger in size than ε₂ in both, and no such range is 0.05 eV wide. Within that stretch it comes nearest at 2.48 eV, where ε is 0.45 + 27i along a, −0.94 + 25i along b and 0.73 + 27i along c."]}, "run_times": {"this_property": ["r²SCAN single point with independent-particle optics (12 atoms, 360 k-points, 180-point k-mesh for the optics, 197 bands, k·p interpolation between the k-points): 2.8 min on 4 vCPUs (AMD EPYC)."]}}